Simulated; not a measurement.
{"formula": "YMg2Al9", "space_group": "R-3m", "property": "electric field gradients and quadrupole couplings", "method": {"name": "r²SCAN", "program": "dft", "known_error": "In our tests on 74 crystals, 83 quadrupole couplings of various elements lay typically 10% from the measured ones, and within 25% four times in five, though small ones can be far off."}, "notes": ["The gradients are for atoms at rest. Vzz is the tensor's principal value of largest size. A coupling is the size of eQVzz/h, for the isotope's tabulated quadrupole moment Q (Stone, IAEA, INDC(NDS)-0833, 2021). A site's number counts its element's sites in the structure's order."], "caution": "Some of these results are doubtful; see the notes after them.", "structure": {"cell": {"a": 5.442, "c": 26.123}, "sites": [["Y", "3a", 0, 0, 0], ["Mg", "6c", 0, 0, 0.1446], ["Al", "3b", 0, 0, 0.5], ["Al", "6c", 0, 0, 0.3346], ["Al", "18h", 0.1646, 0.8354, 0.2496]], "relaxed_in": "r²SCAN", "starting_structure": "a calculated one from the Alexandria database"}, "values": {"sites": {"Y": {"Vzz_1e21_V_per_m2": 4.72, "asymmetry": 0.0}, "Mg": {"Vzz_1e21_V_per_m2": -0.07, "asymmetry": 0.0, "isotope": "25Mg", "quadrupole_coupling_size_MHz": 0.339, "highest_NQR_line_MHz": 0.102}, "Al1": {"Vzz_1e21_V_per_m2": -1.23, "asymmetry": 0.0, "Vzz_axis": "along c", "isotope": "27Al", "quadrupole_coupling_size_MHz": 4.36, "highest_NQR_line_MHz": 1.31}, "Al2": {"Vzz_1e21_V_per_m2": -0.44, "asymmetry": 0.0, "Vzz_axis": "along c", "isotope": "27Al", "quadrupole_coupling_size_MHz": 1.54, "highest_NQR_line_MHz": 0.463}, "Al3": {"Vzz_1e21_V_per_m2": -0.49, "asymmetry": 0.03, "Vzz_axis": "at 58° to its shortest bond (to Al)", "isotope": "27Al", "quadrupole_coupling_size_MHz": 1.73, "highest_NQR_line_MHz": 0.518}}}, "ground_state": {"method": "r²SCAN", "program": "dft", "energy_above_hull_meV_per_atom": 42, "magnetic_order": "none"}, "notes_on_the_results": {"notes": ["At Al3, a coarser mesh of k-points changes the gradient by 9%.", "By Löwdin's projections, Al1's p orbital along the axis of Vzz holds 0.75 electrons, and the two across it 0.94 each on average; Al2's p orbital along the axis of Vzz holds 0.68 electrons, and the two across it 0.74 each on average; Al3's p orbital along the axis of Vzz holds 0.70 electrons, and the two across it 0.84 each on average. These counts move charge from anions to cations, so they compare only between sites with like neighbours, and to about 0.03 electron. In our tests an imbalance of under 0.2 electron followed the gradient poorly.", "At Y and Mg, a coarser mesh of k-points may change the gradient by up to a quarter, or by 0.04 × 10²¹ V/m² where it is small."]}, "run_times": {"this_property": ["r²SCAN single point with electric field gradients (12 atoms, 864 k-points): 6 s on 16 vCPUs (AMD EPYC).", "r²SCAN single point with electric field gradients (12 atoms, 500 k-points): 10 s on 4 vCPUs (AMD EPYC).", "r²SCAN single point (12 atoms, 500 k-points): 13 s on 4 vCPUs (AMD EPYC).", "Together these used 3.1 vCPU-minutes."]}}